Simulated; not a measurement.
{"material": "amorphous SiO₂/largely crystalline HfO₂ with an oxide layer of 75% Po and 25% Lu", "family": "dipole layers between amorphous silica and largely crystalline hafnia", "design": {"dopant": "Lu", "codopant": "Po", "share": 75}, "added_cations_1e14_per_cm2": {"Lu": 1.81, "Po": 5.44}, "method": "Learned potentials made this structure. NEP89 quenched the two films, and PET-MAD relaxed them, and then, with every mass set to 25 u, melted the middle of the stack at 5000 K, held it at 3200 K for 4.5 ps, cooled it to 1400 K in 9 ps and then to 100 K, and relaxed it. r²SCAN at 500 eV (PAW, Γ point, dipole correction) then relaxed it for up to 12 steps, towards 0.12 eV/Å. Atoms tagged 0 stayed where the potentials put them, and those tagged 2 moved as one body. The undoped stacks' and crystalline oxides' values were calculated beforehand in the DFT code, with the same PAW files. A threshold shift is the vacuum step of a blank, which is the same stack with a layer of HfO₂, less this stack's.", "check_against_measurements": "This method missed its check: for six elements, differences between mean shifts were 0.32 V off, where 0.25 was allowed and predicting no change gives 0.44. That supports a large change's direction, and not its size. The other quantities are unchecked. No measured shift was compared for Lu. No measured shift was compared for Po.", "limits": "There is no silicon channel, gate metal or fixed charge, and the layer was put at the interface by hand. The potentials have no explicit long-range electrostatics. PET-MAD's energies favour large dipoles more than r²SCAN's do, so it probably exaggerates differences between layers. The slab's free faces can set its gap. The melt's height is fixed by an assumed volume for each oxide, which the added thickness mostly repeats.", "note": "This is one small glass. Its step scatters from glass to glass by 0.6 to 1.2 V, depending on the layer, so only the mean of many is a prediction. A state's shares are as the DFT code divides it among the atoms, and another division would give other shares.", "zero_of_the_shifts": "The blank only adds HfO₂ to HfO₂, which should shift nothing, yet its vacuum step lies 0.26 ± 0.05 V from that of the stack with no layer, for an unknown cause. So the zero of these shifts is unsure by about that much, and those from the blank were mostly more negative than the measured ones.", "threshold_shift_of_all_cells_V": {"mean": -0.796, "standard_error": 0.071, "cells": 125, "mean_from_the_stack_with_no_layer": -0.527}, "r2SCAN": {"vacuum_step_hafnia_less_silica_eV": -0.413, "slab_gap_eV": 3.263, "highest_filled_state_shares": {"O": 0.84, "Si": 0.0, "Hf": 0.01, "Po": 0.12, "Lu": 0.03}, "lowest_empty_state_shares": {"O": 0.49, "Si": 0.02, "Hf": 0.03, "Po": 0.46, "Lu": 0.01}, "threshold_shift_V": -1.442, "largest_force_left_eV_per_angstrom": 0.315, "dopants": {"Lu": {"effective_coordination_number": 5.25, "oxygen_bond_angstrom": 2.201, "share_of_its_oxygens_on_Si": 0.11, "share_of_its_oxygens_on_Hf": 0.56}, "Po": {"effective_coordination_number": 4.17, "oxygen_bond_angstrom": 2.132, "share_of_its_oxygens_on_Si": 0.3, "share_of_its_oxygens_on_Hf": 0.45}}, "Si_O_Si_bridges": 44, "oxygens_on_one_Si": 8, "O_O_bonds": 0}, "structure_from_the_learned_potentials": {"cell_angstrom": [10.5, 10.5, 29.0], "elements": "O O O O O O O O O O Si O O Si O Si O Si Si Si O O Si O Si Si O O O O O O O O O Si Si Si Si O O O O Si Si Si Si O O O O O O Si O Si Si Si O Si Si O O O Si O O O O O O O Hf O O Hf O O O Hf Hf O Hf O Hf Hf Hf Hf O Hf O O Hf O O O Hf Hf Hf O O O O O O O O O O O O Hf Hf O Hf Hf O O O Hf O O Hf O O O O O Hf O O O O O O Hf O O Hf O O O O Hf Po O O Po Lu Lu O O O Po Po O O O O O O O Po O O Po O", "tags": "00000010100110011001011100111000000101111111001101010010101110101011111111121122221111221121212211222221111222121122121111112121212212212211222211111111111111111111111", "positions_angstrom": [[5.554, 1.892, 6.04], [6.562, 4.452, 5.532], [10.26, 9.547, 7.477], [0.335, 1.472, 8.596], [4.855, 10.169, 7.404], [3.696, 0.195, 5.064], [9.61, 4.657, 11.44], [0.95, 10.071, 5.15], [8.831, 4.22, 16.612], [6.982, 8.707, 7.505], [5.445, 3.518, 6.334], [8.798, 1.763, 16.405], [4.53, 0.837, 11.365], [2.313, 3.588, 5.968], [0.058, 5.784, 7.743], [3.627, 7.005, 9.509], [0.197, 5.312, 17.91], [0.138, 5.9, 6.128], [1.889, 1.726, 8.2], [4.528, 7.768, 12.293], [4.656, 7.613, 8.31], [2.139, 7.023, 8.848], [9.662, 5.626, 16.684], [8.004, 3.757, 9.433], [2.177, 0.62, 5.524], [10.296, 10.442, 8.806], [7.121, 4.284, 11.88], [1.883, 0.787, 11.719], [8.801, 2.221, 11.387], [8.821, 9.131, 5.447], [3.919, 3.954, 5.876], [5.776, 3.847, 7.924], [0.394, 7.495, 5.779], [2.238, 0.575, 7.132], [6.264, 9.827, 5.264], [5.686, 10.208, 11.221], [7.304, 8.705, 5.892], [3.11, 1.505, 10.947], [0.847, 6.056, 9.126], [10.432, 6.75, 12.797], [8.831, 0.2, 9.515], [6.362, 5.731, 9.871], [3.721, 7.923, 10.873], [2.597, 4.562, 10.939], [7.601, 5.665, 5.974], [6.919, 4.729, 8.728], [8.604, 0.653, 11.066], [5.437, 9.112, 12.384], [7.612, 5.646, 7.596], [3.737, 5.5, 10.187], [9.173, 5.46, 5.528], [9.719, 10.47, 12.017], [2.057, 3.175, 7.515], [10.387, 9.056, 5.935], [0.684, 9.732, 10.038], [5.102, 0.3, 5.92], [6.719, 5.83, 11.458], [5.566, 8.991, 8.27], [1.371, 4.684, 9.848], [0.774, 10.078, 11.674], [8.398, 3.696, 11.003], [7.103, 7.134, 5.437], [5.504, 6.468, 12.268], [1.957, 2.213, 5.101], [9.625, 6.284, 11.508], [1.336, 4.87, 5.618], [5.775, 9.532, 9.765], [8.057, 6.754, 11.608], [3.235, 3.09, 11.178], [10.307, 6.802, 10.135], [2.925, 1.386, 9.361], [7.114, 0.345, 11.546], [4.836, 3.218, 18.619], [6.637, 1.838, 18.18], [8.315, 7.149, 20.261], [1.373, 7.421, 22.404], [3.059, 7.257, 18.362], [6.458, 7.225, 18.283], [8.372, 6.055, 23.88], [10.123, 4.756, 23.509], [4.875, 2.172, 22.407], [4.875, 6.052, 23.876], [10.139, 6.121, 19.772], [8.264, 1.916, 20.253], [1.51, 3.316, 18.601], [8.184, 8.432, 17.98], [6.621, 10.004, 23.506], [6.626, 4.759, 23.507], [1.145, 9.119, 12.946], [6.666, 0.488, 19.77], [6.621, 8.532, 22.114], [1.357, 4.728, 20.046], [1.372, 2.17, 22.408], [1.407, 7.247, 20.264], [1.372, 8.861, 23.929], [8.371, 0.803, 23.883], [4.787, 8.464, 18.53], [10.148, 0.744, 19.766], [10.121, 10.006, 23.507], [3.124, 3.282, 22.122], [10.123, 3.282, 22.121], [8.37, 8.862, 23.926], [4.876, 3.612, 23.933], [8.586, 6.781, 16.85], [1.352, 9.929, 20.056], [4.849, 7.183, 20.251], [4.949, 1.914, 20.238], [4.869, 0.803, 23.879], [10.123, 8.532, 22.117], [3.123, 8.533, 22.117], [2.641, 2.205, 14.245], [8.372, 7.42, 22.402], [3.131, 5.823, 19.804], [2.058, 4.941, 12.413], [4.872, 7.42, 22.402], [3.124, 4.756, 23.509], [1.449, 1.954, 20.268], [1.374, 6.051, 23.877], [10.128, 7.875, 18.541], [6.647, 5.844, 19.753], [4.645, 8.238, 16.3], [3.226, 4.499, 18.187], [1.488, 8.594, 18.572], [4.877, 9.888, 20.036], [8.374, 3.613, 23.933], [8.516, 9.999, 19.464], [10.12, 6.003, 21.921], [1.154, 2.806, 16.562], [8.373, 2.169, 22.408], [1.486, 8.338, 15.784], [1.372, 3.61, 23.936], [3.115, 0.754, 21.922], [4.853, 0.498, 15.36], [3.123, 6.005, 21.922], [10.118, 0.754, 21.923], [3.142, 0.563, 19.791], [4.872, 8.86, 23.93], [6.62, 0.754, 21.922], [8.24, 3.193, 18.368], [6.9, 4.935, 14.7], [1.37, 0.802, 23.881], [6.624, 6.004, 21.919], [6.626, 3.283, 22.119], [3.121, 10.007, 23.507], [10.4, 7.972, 14.452], [3.668, 7.709, 13.653], [10.109, 2.479, 18.653], [3.42, 9.214, 15.107], [8.379, 3.378, 14.696], [6.95, 0.49, 16.285], [3.146, 2.011, 18.395], [5.11, 3.183, 16.304], [6.473, 4.454, 18.132], [5.356, 5.28, 15.873], [0.195, 1.1, 16.055], [8.435, 9.474, 16.305], [8.506, 4.723, 19.642], [10.463, 5.964, 15.28], [0.385, 0.078, 17.836], [4.891, 4.651, 20.08], [4.092, 4.603, 14.422], [3.152, 9.784, 18.134], [4.832, 2.346, 14.357], [10.393, 2.969, 14.091], [6.404, 9.751, 18.042], [1.675, 4.003, 14.326], [6.961, 1.87, 14.562]]}, "structure_after_r2SCAN": {"cell_angstrom": [10.5, 10.5, 29.0], "elements": "O O O O O O O O O O Si O O Si O Si O Si Si Si O O Si O Si Si O O O O O O O O O Si Si Si Si O O O O Si Si Si Si O O O O O O Si O Si Si Si O Si Si O O O Si O O O O O O O Hf O O Hf O O O Hf Hf O Hf O Hf Hf Hf Hf O Hf O O Hf O O O Hf Hf Hf O O O O O O O O O O O O Hf Hf O Hf Hf O O O Hf O O Hf O O O O O Hf O O O O O O Hf O O Hf O O O O Hf Po O O Po Lu Lu O O O Po Po O O O O O O O Po O O Po O", "tags": "00000010100110011001011100111000000101111111001101010010101110101011111111121122221111221121212211222221111222121122121111112121212212212211222211111111111111111111111", "positions_angstrom": [[5.554, 1.892, 6.04], [6.562, 4.452, 5.532], [10.26, 9.547, 7.477], [0.335, 1.472, 8.596], [4.855, 10.169, 7.404], [3.696, 0.195, 5.064], [9.507, 4.696, 11.735], [0.95, 10.071, 5.15], [9.879, 4.499, 16.097], [6.982, 8.707, 7.505], [5.445, 3.518, 6.334], [9.775, 2.018, 16.016], [4.642, 0.949, 11.267], [2.313, 3.588, 5.968], [0.058, 5.784, 7.743], [3.578, 7.059, 9.442], [1.31, 5.533, 17.439], [0.138, 5.9, 6.128], [1.889, 1.726, 8.2], [4.464, 7.826, 12.238], [4.656, 7.613, 8.31], [2.063, 7.088, 8.843], [10.833, 5.79, 16.184], [8.096, 3.873, 9.441], [2.177, 0.62, 5.524], [10.296, 10.442, 8.806], [6.996, 4.282, 11.752], [1.937, 0.93, 11.647], [8.851, 2.273, 11.309], [8.821, 9.131, 5.447], [3.919, 3.954, 5.876], [5.776, 3.847, 7.924], [0.394, 7.495, 5.779], [2.238, 0.575, 7.132], [6.264, 9.827, 5.264], [5.742, 10.262, 11.18], [7.304, 8.705, 5.892], [3.198, 1.606, 10.906], [0.814, 6.07, 9.142], [10.059, 7.025, 12.935], [8.85, 0.179, 9.544], [6.274, 5.735, 9.787], [3.656, 7.946, 10.819], [2.699, 4.658, 10.799], [7.601, 5.665, 5.974], [6.919, 4.729, 8.728], [8.679, 0.68, 11.088], [5.384, 9.188, 12.325], [7.612, 5.646, 7.596], [3.772, 5.521, 9.926], [9.173, 5.46, 5.528], [9.862, 10.557, 11.998], [2.057, 3.175, 7.515], [10.387, 9.056, 5.935], [0.759, 9.762, 9.962], [5.102, 0.3, 5.92], [6.635, 5.854, 11.356], [5.566, 8.991, 8.27], [1.369, 4.698, 9.843], [0.905, 10.157, 11.557], [8.369, 3.75, 11.025], [7.103, 7.134, 5.437], [5.458, 6.556, 12.142], [1.957, 2.213, 5.101], [9.527, 6.375, 11.604], [1.336, 4.87, 5.618], [5.831, 9.548, 9.749], [7.962, 6.769, 11.422], [3.31, 3.193, 11.106], [10.298, 6.732, 10.225], [2.972, 1.438, 9.327], [7.182, 0.359, 11.578], [5.888, 3.461, 18.095], [7.65, 2.06, 17.626], [9.363, 7.454, 19.67], [2.459, 7.726, 21.842], [4.143, 7.527, 17.829], [7.592, 7.423, 17.673], [9.459, 6.361, 23.318], [11.209, 5.061, 22.947], [5.961, 2.477, 21.845], [5.961, 6.358, 23.314], [11.225, 6.38, 19.27], [9.291, 2.194, 19.676], [2.573, 3.586, 18.119], [9.262, 8.667, 17.534], [7.707, 10.31, 22.944], [7.712, 5.065, 22.945], [1.417, 9.124, 12.658], [7.722, 0.754, 19.231], [7.708, 8.838, 21.552], [2.451, 4.99, 19.566], [2.458, 2.476, 21.846], [2.491, 7.508, 19.707], [2.458, 9.166, 23.367], [9.457, 1.108, 23.322], [5.896, 8.681, 17.959], [11.233, 1.032, 19.219], [11.207, 10.312, 22.945], [4.21, 3.587, 21.561], [11.209, 3.588, 21.559], [9.456, 9.167, 23.364], [5.962, 3.918, 23.372], [9.882, 7.108, 16.154], [2.467, 10.211, 19.459], [5.972, 7.455, 19.667], [6.027, 2.172, 19.694], [5.956, 1.108, 23.317], [11.209, 8.837, 21.555], [4.209, 8.839, 21.555], [3.576, 2.323, 13.891], [9.458, 7.726, 21.84], [4.198, 6.096, 19.271], [2.403, 5.249, 12.255], [5.958, 7.726, 21.84], [4.21, 5.061, 22.947], [2.535, 2.221, 19.726], [2.46, 6.357, 23.316], [11.181, 8.116, 18.054], [7.72, 6.081, 19.217], [5.705, 8.362, 15.772], [4.28, 4.773, 17.645], [2.536, 8.846, 17.966], [5.92, 10.148, 19.423], [9.46, 3.918, 23.372], [9.59, 10.273, 18.913], [11.206, 6.309, 21.36], [2.155, 3.044, 16.115], [9.459, 2.475, 21.847], [2.334, 8.796, 15.81], [2.458, 3.915, 23.375], [4.202, 1.06, 21.361], [5.875, 0.709, 14.969], [4.209, 6.31, 21.361], [11.205, 1.059, 21.362], [4.206, 0.817, 19.235], [5.959, 9.166, 23.368], [7.706, 1.06, 21.361], [9.272, 3.417, 17.841], [7.765, 5.248, 14.283], [2.456, 1.107, 23.319], [7.711, 6.31, 21.357], [7.712, 3.588, 21.558], [4.208, 10.313, 22.945], [11.056, 8.131, 14.406], [3.734, 7.83, 13.661], [11.168, 2.802, 18.194], [4.239, 9.447, 15.021], [9.324, 3.742, 14.15], [7.987, 0.725, 15.738], [4.205, 2.261, 17.851], [6.062, 3.411, 15.865], [7.536, 4.682, 17.61], [6.225, 5.497, 15.453], [1.145, 1.385, 15.539], [9.564, 9.66, 15.715], [9.578, 5.015, 19.075], [11.73, 6.076, 14.843], [1.415, 0.421, 17.326], [5.954, 4.918, 19.543], [4.938, 4.782, 14.062], [4.258, 10.033, 17.422], [5.75, 2.505, 13.972], [11.359, 3.103, 13.803], [7.532, 9.958, 17.495], [2.639, 4.177, 14.097], [7.942, 2.197, 14.099]]}, "run_times": ["melt and quench of 2 cells with the learned potential PET-MAD, 64 runs (167 atoms): 2,198 to 5,566 s each on 4 vCPUs (AMD EPYC, Intel Xeon).", "r²SCAN relaxation, 126 runs (167 atoms): 464 to 2,508 s each on 16 vCPUs (AMD EPYC, Intel Xeon).", "HSE06 single point, 4 runs (167 atoms): 649 to 1,400 s each on 16 vCPUs (AMD EPYC, Intel Xeon)."]}